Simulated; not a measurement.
{"formula": "Mg30MnFeO32", "space_group": "P4/mmm", "property": "relaxed structure and formation energy", "method": {"name": "r²SCAN+U (U = 1.7 eV on Mn and 2.5 eV on Fe)", "program": "dft", "known_error": "On oxides and halides with a U in our tests, it missed measured formation enthalpies by 0.03 eV per atom and volumes by 1% on average. Its competing phases and elements may have used any of our builds. Put on one zero, their energies agreed within 0.13 meV per atom in nine of ten, but about one magnetic run in fifty ended in another state."}, "notes": ["A learned potential took the relaxation's first steps, and DFT finished it. No distortion of lower symmetry was looked for, except any that an order of spins or orbitals brings, so the crystal may be unstable against one.", "The hull is built from a list of measured and predicted phases of these elements, in the same method. Most of those were relaxed by a learned potential and then loosely by DFT, which in a few left the potential's cell as it was.", "The energies of the metals with a U, and of O₂, F₂ and Cl₂, each have a shift that is fitted to measured formation enthalpies.", "A label such as Mg1 counts that element's sites, in the structure's order.", "The formation energy is relative to hcp Mg, Mn's fitted energy, Fe's fitted energy and O₂'s fitted energy.", "In our tests on oxides, the gap in r²SCAN with a U missed measured ones by 0.5 eV on average, and was about as often too wide as too narrow.", "r²SCAN+U can choose the wrong magnetic order, or give one to a crystal that really has none."], "caution": "Some of these results are doubtful; see the notes after them.", "structure": {"cell": {"a": 8.446, "c": 8.425}, "sites": [["Mg", "1a", 0, 0, 0], ["Mg", "1b", 0, 0, 0.5], ["Mg", "2e", 0, 0.5, 0.5], ["Mg", "2f", 0, 0.5, 0], ["Mg", "4j", 0.2489, 0.2489, 0], ["Mg", "4k", 0.2502, 0.2502, 0.5], ["Mg", "8s", 0.2498, 0, 0.2503], ["Mg", "8t", 0.2476, 0.5, 0.2511], ["Mn", "1c", 0.5, 0.5, 0], ["Fe", "1d", 0.5, 0.5, 0.5], ["O", "2g", 0, 0, 0.2498], ["O", "2h", 0.5, 0.5, 0.2563], ["O", "4i", 0, 0.5, 0.2497], ["O", "4l", 0.2491, 0, 0], ["O", "4m", 0.249, 0, 0.5], ["O", "4n", 0.2439, 0.5, 0], ["O", "4o", 0.2423, 0.5, 0.5], ["O", "8r", 0.2505, 0.2505, 0.2498]], "relaxed_in": "r²SCAN+U (U = 1.7 eV on Mn and 2.5 eV on Fe)", "before_relaxation": {"source": "a calculated one from the Materials Project", "space_group": "P4/mmm", "cell": {"a": 8.536, "c": 8.542}, "sites": [["Mg", "1a", 0, 0, 0], ["Mg", "1b", 0, 0, 0.5], ["Mg", "2e", 0, 0.5, 0.5], ["Mg", "2f", 0, 0.5, 0], ["Mg", "4j", 0.2493, 0.2493, 0], ["Mg", "4k", 0.2496, 0.2496, 0.5], ["Mg", "8s", 0.2502, 0, 0.2499], ["Mg", "8t", 0.2493, 0.5, 0.2505], ["Mn", "1c", 0.5, 0.5, 0], ["Fe", "1d", 0.5, 0.5, 0.5], ["O", "2g", 0, 0, 0.2502], ["O", "2h", 0.5, 0.5, 0.2508], ["O", "4i", 0, 0.5, 0.2506], ["O", "4l", 0.2492, 0, 0], ["O", "4m", 0.2497, 0, 0.5], ["O", "4n", 0.2429, 0.5, 0], ["O", "4o", 0.2461, 0.5, 0.5], ["O", "8r", 0.2504, 0.2504, 0.2501]]}}, "values": {"formation_energy_eV_per_atom": -2.958, "energy_above_hull_meV_per_atom": 6, "band_gap_eV": 3.43, "density_g_per_cm3": 3.74, "volume_Å3_per_atom": 9.39, "magnetic_order": "ferrimagnetic", "kind_of_order_is_decided_in_this_method": false, "net_moment_μB_per_formula_unit": 1.0, "dimensions_of_bonding": 3, "is_polar": false, "nearest_neighbours_Å": {"Fe–O": 2.05, "Mg–O": 2.05, "Mn–O": 2.16}, "neighbours": {"Mg1, Mg2, Mg3, Mg4, Mg5, Mg6, Mg7 and Mg8": "6 O at 2.05 to 2.13 Å [MgO₆ octahedron]", "Mn": "6 O at 2.16 Å [MnO₆ octahedron]", "Fe": "6 O (2 at 2.05 and 4 at 2.18 Å) [FeO₆ octahedron]", "O1, O3, O4, O5 and O8": "6 Mg at 2.09 to 2.12 Å", "O2": "1 Fe at 2.05 Å, 4 Mg at 2.13 Å and 1 Mn at 2.16 Å", "O6": "5 Mg (1 at 2.06 and 4 at 2.12 Å) and 1 Mn at 2.16 Å", "O7": "5 Mg (1 at 2.05, 2 at 2.10 and 2 at 2.11 Å) and 1 Fe at 2.18 Å"}, "shortest_distances_of_other_pairs_Å": {"Mg–Mg": 2.96, "Mg–Fe": 2.98, "Mg–Mn": 3.0}, "lowest_mixture_of_other_formulas": [{"formula": "MgO", "space_group": "Fm-3m", "share_of_atoms": 0.938, "formation_energy_eV_per_atom": -3.047, "structure_is_from": "the Materials Project"}, {"formula": "MnFe2O4", "space_group": "Fd-3m", "share_of_atoms": 0.036, "formation_energy_eV_per_atom": -1.826}, {"formula": "MnO", "space_group": "Fm-3m", "share_of_atoms": 0.021, "formation_energy_eV_per_atom": -1.97, "structure_is_from": "the Materials Project"}, {"formula": "Fe", "share_of_atoms": 0.005}], "energy_above_that_mixture_meV_per_atom": 6}, "notes_on_the_results": {"notes": ["Through its 6 O, each Mg shares edges with 10 to 12 Mg, 0 to 1 Mn and 0 to 1 Fe, and corners with 4 to 6 Mg (Mg–O–Mg 176 to 180°), 0 to 2 Mn and 0 to 2 Fe. Through its 6 O, Mn shares edges with 12 Mg, and corners with 4 Mg and 2 Fe. Through its 6 O, Fe shares edges with 12 Mg, and corners with 4 Mg and 2 Mn.", "The lowest calculated mixture of competing phases rests on the fitted energy of Fe, with which that metal's compounds are usually off by 0.1 eV for each of its atoms, and seldom by over 0.3. Alloys and other metal-rich compounds of Fe are left out in r²SCAN+U, and one of them might lower the mixture.", "The magnetic order is undecided, since the lowest states are too close to rank with confidence.", "Occupations of the d shells' natural orbitals, out of 1 for each spin, with U = 2.5 eV on Fe and 1.7 eV on Mn: Mn, majority 1.00 × 4, 0.99 and minority 0.11 × 2, 0.04 × 3; Fe, majority 1.00 × 4, 0.99 and minority 0.99, 0.16, 0.09, 0.04 × 2.", "The electrons with a U may settle in several states, and this is the lowest that a search found in this cell.", "Whether the band gap is direct is left open, since the calculated cell is nearly 32 copies of a smaller one, whose bands it folds together."]}, "run_times": {"relaxation_and_ground_state": ["The learned potential PET-OMat, first guess at the structure, which DFT may not use (64 atoms): 11 s on 4 vCPUs (AMD EPYC).", "r²SCAN+U single point, 18 runs (spin-polarised): from 11 s (64 atoms, 3×3×3 k-mesh, light settings) to 71 s (128 atoms, 48 k-points) on 16 vCPUs, summing to 8.9 min.", "r²SCAN+U search for the lowest filling of the orbitals (64 atoms, 4 k-points, spin-polarised, light settings): 6.2 min on 16 vCPUs (Intel Xeon).", "r²SCAN+U search for the lowest filling of the orbitals (64 atoms, 4 k-points, spin-polarised, light settings): 36 s on 4 vCPUs (Intel Xeon).", "r²SCAN+U relaxation (64 atoms, 3×3×3 k-mesh, spin-polarised, 5 steps): 34 s on 16 vCPUs (Intel Xeon).", "r²SCAN+U single point with band energies, 2 runs (64 atoms, 96 k-points, spin-polarised): 1.9 min (bands at 24 k-points) and 1.9 min (bands at 53 k-points) on 16 vCPUs (Intel Xeon).", "Together these used 5.3 vCPU-hours."]}}